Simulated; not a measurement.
{"title": "H₂O breaking the last Ge–Si back bond of (*Si)GeH₂F, on Si(111), with one H on each top Si atom", "sort": "cleavage of the last back bond", "process": "chemical etching, by neutral molecules or atoms in a vacuum, with no ions, light or solvent", "equation": "(*Si)GeH₂F + H₂O(g) → *SiH + GeH₂F(OH)(g)", "notation": "A star marks an atom that is bound to the rest of the solid, a dot a dangling bond, and (g) one molecule or atom in the gas.", "surface": "Si(111), with one H on each top Si atom. In place of one H, a further Ge atom with H, H and F was bound to the surface.", "molecules": ["H₂O, water"], "series": [{"series": "A molecule breaks one of a surface atom's bonds (the proton's relay: none; the surface: Si(111), with one H on each top Si atom; the site: 1; the bond: to *Si (a back bond); the atom's end groups: H₂F; the atom's bonds to the solid: 1; the added atom: Ge)", "what_changes": "the etchant", "here": "H₂O"}, {"series": "A molecule breaks one of a surface atom's bonds (the etchant: H₂O; the proton's relay: none; the surface: Si(111), with one H on each top Si atom; the site: 1; the bond: to *Si (a back bond); the atom's bonds to the solid: 1; the added atom: Ge)", "what_changes": "the atom's end groups", "here": "H₂F"}], "method": {"slab": "The slab was cut from the bulk crystal, with 3 bilayers and an H-capped back. The lowest bilayer and its H are held. For this record DFT relaxed all but the 27 held atoms of the slab's 75 (GeSi₅₄H₁₉F), in a periodic cell of 11.53 by 11.53 Å at 120° (1.15 nm²) that is 27.5 Å high. The cell's sides and the held atoms' places were set beforehand, with our DFT code, another plane-wave PAW code.", "dft": "Plane-wave PAW DFT in VASP 6.6.1, with a cutoff of 500 eV, a 2×2 mesh of k-points shifted from Γ by 0.5 and 0.5 of a step, Gaussian smearing of 0.01 eV and a dipole correction. Each gas is one molecule in a box, at the same cutoff. The PAW datasets are VASP's F_GW_new, Ge_d, H_GW, O_GW_new and Si, whose projectors are applied in real space on slabs. Structures were converged on r²SCAN+rVV10's own forces, to 0.03 eV/Å unless a doubt says otherwise, by our optimiser, in which a learned potential only chooses the next point. Each energy is then a single point from a fresh start, with its total moment held at a whole number. Where a closed shell on a slab had orbitals that polarise easily, or a narrow gap, a start with opposed moments was tried too, and a triplet if that won, if the gap was narrow or, in r²SCAN+rVV10, if one atom had filled and empty levels close together. A molecule with a small gap was tried at other total moments. Other methods began from r²SCAN+rVV10's moments, and on a slab kept an open shell's total. The lowest state is given, and that search can miss a lower one. The values in HSE06-D3(BJ), rev-vdW-DF2 and RPBE are such single points on r²SCAN+rVV10's structures, and not those methods' own minima or saddles. RPBE has no dispersion term, so can put a state that dispersion binds, as it does a large adsorbed molecule, far too high. Short launches in RPBE start each run, seed its spins, and print the charges of r²SCAN+rVV10's orbitals, which they then hold still. Their energies and forces, of which VASP can warn, aren't used. HSE06's exact exchange is on VASP's coarser grid (PRECFOCK = Fast), which by an estimate puts about 1% of such cases off by 0.02 to 0.05 eV, or over 10% of a small value.", "search": "Paths were searched with the potential PET-MAD (PET-MAD-S 1.6, learned from r²SCAN without spin), with D3(BJ) added. From 1 choice of reacting atoms it relaxed 112 poses with the bonds half made, tried to climb from 16 of them to saddles, and drove the bonds from 10 other starts, and found 26 paths, repeats included. 4 of the lowest paths were then tried in DFT. The record gives one that runs downhill from the gas if there is one, and otherwise the lowest, preferring those without side reactions. Each saddle has a negative curvature in DFT, and was followed down on both sides. A lower path, or another reaction altogether, may exist. Any barrier between the gas and the path's start wasn't searched for in DFT. Beside those counts, a second search from 37 new starts, with another learned potential, offered DFT two further paths. The lowest product was also sought by a second search, from new starts.", "clusters": "A value “on a cluster” is the slab's in HSE06-D3(BJ), plus the named method's less HSE06-D3(BJ)'s on H13FGeOSi4, which is cut from each structure around the reacting atoms, with H on its 9 cut bonds. A gas is its own cluster. Those runs are PySCF's, all-electron and scalar-relativistic (X2C), with density fitting and no counterpoise correction. The functionals are in x2c-TZVPPall with added diffuse functions, and the VV10 and rVV10 terms are evaluated on densities that were converged without them. CCSD(T) is on restricted Hartree–Fock orbitals in x2c-TZVPPall, with a frozen core, and without the empty natural orbitals that MP2 and HSE06 hardly fill. MP2 adds those orbitals and the step to x2c-QZVPPall with diffuse functions, without extrapolating. Whatever the cluster leaves out, such as most of a molecule's binding by dispersion, stays the hybrid's. As a test of the cut, the change from r²SCAN+rVV10 to HSE06-D3(BJ) in the barrier differs by 0.06 eV between cluster and slab, or 3% of that value. In six steps of deposition, ωB97M-V's values on a cluster lay a mean 0.07 eV (6%) from its values on the whole slab in our DFT code, mostly binding more, and 0.19 eV (25%) for one adsorption.", "zero_point_terms": "They are harmonic, from the vibrations of 11 atoms at and around the reacting bonds, with all the others held. DFT's are from central differences of 0.03 Å, which soften the turning of an X–H, so that a free H₂'s or HF's reads up to about 200i cm⁻¹. "}, "known_errors": ["Where 17 saddles from the same search were set against experiments, mostly for small molecules on silicon and metals, r²SCAN+rVV10's energy from the gas was off by 0.38 eV on average (70% of their mean size), and too low in 16. Against seven measured activation energies of eliminations from silanes, halodisilanes and germanes in the gas, r²SCAN+rVV10 with zero-point terms was off by 0.18 eV on average (8%), and missed our mark on the changes between like reactions (0.28 eV off, or about 100% of their mean size). On those molecules ωB97M-V (7%) and CCSD(T) (5%) met our marks. The highest step of one atom's removal didn't predict the measured activation energies of eight whole etches of Si and SiO₂, and missed our mark. Three of those, all by halogens or their atoms, had a stage for which no path to a stable product was found, and the other five were off by 0.8 eV on average (about 80%). These checks, and any counts of repeated searches, are from calculations in our DFT code, another code. The quickest 26 of 28 steps that were searched afresh in both codes had the same sort of outcome, though in one a search found only a part of the path. Their r²SCAN+rVV10 barriers and other energies differed by a mean 0.018 eV (under 2%), and by at most 0.05 eV but for two reaction energies (0.13 and 0.28 eV), whose searches probably found different products. The other 2 weren't compared.", "In a random 44 steps with a whole barrier, a harder search from another seed moved that by a mean 0.04 eV (3%), and lowered no highest saddle by over 0.05 eV, but in two it found only a barrier 0.3 or 0.5 eV (5 or 48%) higher. Of eight with a partial or stray path, it lowered one by 1.05 eV (75% of those barriers' mean). Of 11 with no barrier, it gave a saddle in one. ", "Energies are electronic ones, extrapolated to no smearing, with no zero-point, thermal or entropy terms and no spin–orbit coupling. They hold for this slab and coverage, and the slab's size wasn't varied for this case."], "reacting_bonds": {"mechanism_searched": "The reacting Ge atom gains OH, and the Si atom from which it parts gains H.", "site_and_mechanism": "directly", "bonds_to_form": ["Ge72–O76", "Si46–H77"], "bonds_to_break": ["O76–H77", "Ge72–Si46"]}, "outcome": "One saddle was found on the path.", "values": [{"quantity": "barrier", "definition": "The energy of the saddle less that of the path's start.", "eV": {"r²SCAN+rVV10": 1.72, "CCSD(T) on a cluster": 1.93, "HSE06-D3(BJ)": 1.73, "rev-vdW-DF2": 1.66, "RPBE": 1.65, "ωB97M-V on a cluster": 1.84}, "agreement": "The slab's 3 methods with dispersion span 0.07 eV, or 4% of r²SCAN+rVV10's value.", "zero_point_term_to_add_eV": {"r²SCAN+rVV10": -0.08}}, {"quantity": "saddle's energy from the gas", "definition": "The energy of the saddle less that of the reactants apart. It's negative where the saddle lies below the gas's level.", "eV": {"r²SCAN+rVV10": 1.41, "CCSD(T) on a cluster": 1.68, "HSE06-D3(BJ)": 1.46, "rev-vdW-DF2": 1.38, "RPBE": 1.66, "ωB97M-V on a cluster": 1.57}, "agreement": "The slab's 3 methods with dispersion agree on the sign, and span 0.08 eV, or 6% of r²SCAN+rVV10's value. RPBE, without dispersion, has the same sign as r²SCAN+rVV10.", "zero_point_term_to_add_eV": {"r²SCAN+rVV10": -0.02}}, {"quantity": "reverse barrier", "definition": "The energy of the saddle less that of the path's end.", "eV": {"r²SCAN+rVV10": 1.44, "CCSD(T) on a cluster": 1.73, "HSE06-D3(BJ)": 1.39, "rev-vdW-DF2": 1.36, "RPBE": 1.6, "ωB97M-V on a cluster": 1.64}, "agreement": "The slab's 3 methods with dispersion span 0.08 eV, or 6% of r²SCAN+rVV10's value.", "zero_point_term_to_add_eV": {"r²SCAN+rVV10": -0.02}}, {"quantity": "adsorption energy", "definition": "The energy of the path's start less that of the reactants apart. It's negative where the gas binds, before it reacts. Only places near the reacting sites were searched.", "eV": {"r²SCAN+rVV10": -0.32, "CCSD(T) on a cluster": -0.26, "HSE06-D3(BJ)": -0.27, "rev-vdW-DF2": -0.28, "RPBE": 0.01, "ωB97M-V on a cluster": -0.27}, "agreement": "The slab's 3 methods with dispersion agree on the sign, and span 0.05 eV, or 16% of r²SCAN+rVV10's value.", "zero_point_term_to_add_eV": {"r²SCAN+rVV10": 0.06}}, {"quantity": "reaction energy", "definition": "The energy of the products apart less that of the reactants apart. It's negative where the step releases energy. The surface after was relaxed from this path's end, and may not be in its lowest form.", "eV": {"r²SCAN+rVV10": 0.13, "CCSD(T) on a cluster": 0.16, "HSE06-D3(BJ)": 0.32, "rev-vdW-DF2": 0.18, "RPBE": -0.06, "ωB97M-V on a cluster": 0.16}, "agreement": "The slab's 3 methods with dispersion agree on the sign, and span 0.19 eV, or 146% of r²SCAN+rVV10's value. RPBE, without dispersion, has the opposite sign to r²SCAN+rVV10.", "zero_point_term_to_add_eV": {"r²SCAN+rVV10": -0.01}}, {"quantity": "reaction energy before anything leaves", "definition": "The energy of the path's end less that of the reactants apart.", "eV": {"r²SCAN+rVV10": -0.03, "CCSD(T) on a cluster": -0.06, "HSE06-D3(BJ)": 0.07, "rev-vdW-DF2": 0.01, "RPBE": 0.06, "ωB97M-V on a cluster": -0.06}, "agreement": "The slab's 3 methods with dispersion lie on both sides of zero, and span 0.10 eV.", "zero_point_term_to_add_eV": {"r²SCAN+rVV10": 0.0}}, {"quantity": "desorption energy of what leaves", "definition": "The energy of the products apart less that of the path's end. It includes the surface's relaxation afterwards, and no barrier to it was searched for.", "eV": {"r²SCAN+rVV10": 0.16, "CCSD(T) on a cluster": 0.22, "HSE06-D3(BJ)": 0.25, "rev-vdW-DF2": 0.17, "RPBE": -0.12, "ωB97M-V on a cluster": 0.23}, "agreement": "The slab's 3 methods with dispersion agree on the sign, and span 0.09 eV, or 56% of r²SCAN+rVV10's value. RPBE, without dispersion, has the opposite sign to r²SCAN+rVV10.", "zero_point_term_to_add_eV": {"r²SCAN+rVV10": -0.01}}], "rate_constants": {"about": "log₁₀ of rates in s⁻¹ over one saddle at one site, by harmonic transition-state theory. Each takes its method's energies, and r²SCAN+rVV10's quantum vibrations of the atoms that the zero-point terms cover, with those under 50 cm⁻¹ raised to that. The spread is that of the methods with dispersion. It isn't the whole error, since tunnelling, other paths, anharmonic motion and the other atoms' entropy are left out. None is given where a barrier is too low for the theory, or from a molecule that the method binds by under 3kT. They haven't been checked against measurements, and aren't rates of growth or etching.", "tables": [{"of": "From the gas over the saddle. It's for a free site and an ideal gas at 1 Torr, and holds while adsorbed molecules mostly desorb again. None is given where they would mostly fill the site.", "rates": [{"celsius": 25, "log10_per_second": {"r²SCAN+rVV10": -20.9, "CCSD(T) on a cluster": -25.5, "HSE06-D3(BJ)": -21.8, "rev-vdW-DF2": -20.4, "RPBE": -25.2, "ωB97M-V on a cluster": -23.7}, "spread_in_decades": 5.1}, {"celsius": 250, "log10_per_second": {"r²SCAN+rVV10": -11.0, "CCSD(T) on a cluster": -13.6, "HSE06-D3(BJ)": -11.5, "rev-vdW-DF2": -10.7, "RPBE": -13.4, "ωB97M-V on a cluster": -12.6}, "spread_in_decades": 2.9}, {"celsius": 600, "log10_per_second": {"r²SCAN+rVV10": -5.5, "CCSD(T) on a cluster": -7.1, "HSE06-D3(BJ)": -5.8, "rev-vdW-DF2": -5.4, "RPBE": -7.0, "ωB97M-V on a cluster": -6.5}, "spread_in_decades": 1.7}]}, {"of": "From the path's start over the saddle. The molecule can desorb instead, so this doesn't rank gases by how readily they react.", "rates": [{"celsius": 25, "log10_per_second": {"r²SCAN+rVV10": -16.0, "CCSD(T) on a cluster": -19.5, "HSE06-D3(BJ)": -16.1, "rev-vdW-DF2": -14.8, "RPBE": null, "ωB97M-V on a cluster": -17.9}, "spread_in_decades": 4.7}, {"celsius": 250, "log10_per_second": {"r²SCAN+rVV10": -4.3, "CCSD(T) on a cluster": -6.3, "HSE06-D3(BJ)": -4.3, "rev-vdW-DF2": -3.6, "RPBE": null, "ωB97M-V on a cluster": -5.4}, "spread_in_decades": 2.7}, {"celsius": 600, "log10_per_second": {"r²SCAN+rVV10": 2.0, "CCSD(T) on a cluster": null, "HSE06-D3(BJ)": null, "rev-vdW-DF2": null, "RPBE": null, "ωB97M-V on a cluster": null}}]}, {"of": "Backwards from the path's end over the saddle. The molecule can desorb instead, so this doesn't rank gases by how readily they react.", "rates": [{"celsius": 25, "log10_per_second": {"r²SCAN+rVV10": -12.0, "CCSD(T) on a cluster": -17.0, "HSE06-D3(BJ)": -11.3, "rev-vdW-DF2": -10.8, "RPBE": null, "ωB97M-V on a cluster": -15.4}, "spread_in_decades": 6.2}, {"celsius": 250, "log10_per_second": {"r²SCAN+rVV10": -1.7, "CCSD(T) on a cluster": -4.6, "HSE06-D3(BJ)": -1.3, "rev-vdW-DF2": -1.0, "RPBE": null, "ωB97M-V on a cluster": -3.7}, "spread_in_decades": 3.6}, {"celsius": 600, "log10_per_second": {"r²SCAN+rVV10": null, "CCSD(T) on a cluster": null, "HSE06-D3(BJ)": 4.0, "rev-vdW-DF2": null, "RPBE": null, "ωB97M-V on a cluster": null}}]}]}, "notes": ["A separate search over sites and conformers found no product of this equation alone that lies more than 0.05 eV below this path's."], "states": {"about": "All of these are r²SCAN+rVV10's, unless a key names another method. An atom's number is its place in the cell, and a bonded neighbour is any atom within about 1.3 times the sum of the covalent radii, which at a saddle can be a mere contact. Energies count from the surface before the step, with any arriving gas far away. An imaginary wavenumber is from DFT's curvature along a direction that the optimiser's model gave, so its size is roughly a lower limit. Stiff vibrations are the harmonic ones above 1300 cm⁻¹, of the atoms around the reacting bonds alone. A slab's gap and edges are those of the whole thin slab at its k-points, surface states and underside included, so they aren't the material's own. Those points omit Γ, so they can overstate even the slab's gap, and serve only to compare states. Where a molecule has no bound empty level, its LUMO is a state of its box. The dipole is the whole cell's, and is positive where its positive end is on top. Bader's charges are left out where their basins were doubtful, and on a slab with covalent bonds between like atoms, where their signs can mislead. Hirshfeld's are on another scale, and are usually several times smaller. ", "in_order": [{"state": "the surface before the step", "is": "a minimum", "lengths_Å": {"Ge72–Si46": 2.38}, "stiff_vibrations_per_cm": [2107, 2125], "bonded_neighbours_Å": {"Si46": "Si43 2.35, Si45 2.35, Si37 2.35, Ge72 2.38", "Ge72": "H74 1.53, H73 1.53, F75 1.76, Si46 2.38"}, "hirshfeld_charges_e": {"Si46": 0.0, "Ge72": 0.32}, "gap_eV": {"r²SCAN+rVV10": 1.43, "HSE06-D3(BJ)": 1.85}, "band_edges_from_the_vacuum_eV": {"r²SCAN+rVV10": {"highest_filled": -5.24, "lowest_empty": -3.81}, "HSE06-D3(BJ)": {"highest_filled": -5.49, "lowest_empty": -3.63}}, "dipole_e_Å": -0.12}, {"state": "the arriving gas", "is": "a molecule of H₂O", "lengths_Å": {"O76–H77": 0.96}, "stiff_vibrations_per_cm": [1629, 3778, 3882], "bonded_neighbours_Å": {"O76": "H77 0.96, H78 0.96", "H77": "O76 0.96"}, "hirshfeld_charges_e": {"O76": -0.31, "H77": 0.15}, "homo_lumo_gap_eV": {"r²SCAN+rVV10": 7.19, "HSE06-D3(BJ)": 7.95}}, {"state": "the path's start", "is": "a minimum", "energy_eV": -0.32, "lengths_Å": {"Ge72–O76": 4.43, "Si46–H77": 5.81, "O76–H77": 0.96, "Ge72–Si46": 2.39}, "stiff_vibrations_per_cm": [1643, 2108, 2128, 3664, 3826], "bonded_neighbours_Å": {"Si46": "Si45 2.35, Si37 2.35, Si43 2.35, Ge72 2.39", "Ge72": "H74 1.53, H73 1.53, F75 1.78, Si46 2.39", "O76": "H77 0.96, H78 0.97", "H77": "O76 0.96"}, "hirshfeld_charges_e": {"Si46": 0.0, "Ge72": 0.32, "O76": -0.28, "H77": 0.15}, "gap_eV": {"r²SCAN+rVV10": 1.43, "HSE06-D3(BJ)": 1.85}, "dipole_e_Å": -0.01}, {"state": "the saddle", "is": "a saddle", "energy_eV": 1.41, "lengths_Å": {"Ge72–O76": 1.93, "Si46–H77": 2.0, "O76–H77": 1.11, "Ge72–Si46": 3.13}, "angles_deg": {"H77–O76–Ge72": 89, "Si46–Ge72–O76": 70, "O76–H77–Si46": 156, "Ge72–Si46–H77": 44}, "imaginary_wavenumber_per_cm": 469, "stiff_vibrations_per_cm": [1736, 2175, 2238, 3664], "bonded_neighbours_Å": {"Si46": "Si45 2.35, Si37 2.35, Si43 2.36", "Ge72": "H73 1.51, H74 1.51, F75 1.75, O76 1.93", "O76": "H78 0.97, H77 1.11, Ge72 1.93", "H77": "O76 1.11"}, "hirshfeld_charges_e": {"Si46": -0.08, "Ge72": 0.48, "O76": -0.17, "H77": 0.06}, "gap_eV": {"r²SCAN+rVV10": 1.42, "HSE06-D3(BJ)": 1.85}, "dipole_e_Å": 0.17}, {"state": "the path's end", "is": "a minimum", "energy_eV": -0.03, "lengths_Å": {"Ge72–O76": 1.76, "Si46–H77": 1.5, "O76–H77": 2.86, "Ge72–Si46": 4.1}, "stiff_vibrations_per_cm": [2149, 2153, 2205, 3807], "bonded_neighbours_Å": {"Si46": "H77 1.50, Si37 2.34, Si45 2.34, Si43 2.35", "Ge72": "H73 1.52, H74 1.53, F75 1.74, O76 1.76", "O76": "H78 0.96, Ge72 1.76", "H77": "Si46 1.50"}, "hirshfeld_charges_e": {"Si46": 0.06, "Ge72": 0.48, "O76": -0.31, "H77": -0.07}, "gap_eV": {"r²SCAN+rVV10": 1.43, "HSE06-D3(BJ)": 1.85}, "dipole_e_Å": -0.29}, {"state": "the surface after the step", "is": "a minimum", "lengths_Å": {"Si46–H77": 1.5}, "stiff_vibrations_per_cm": [2145], "bonded_neighbours_Å": {"Si46": "H77 1.50, Si45 2.35, Si37 2.35, Si43 2.35", "H77": "Si46 1.50"}, "hirshfeld_charges_e": {"Si46": 0.06, "H77": -0.07}, "gap_eV": {"r²SCAN+rVV10": 1.43, "HSE06-D3(BJ)": 1.85}, "band_edges_from_the_vacuum_eV": {"r²SCAN+rVV10": {"highest_filled": -5.05, "lowest_empty": -3.62}, "HSE06-D3(BJ)": {"highest_filled": -5.27, "lowest_empty": -3.42}}, "dipole_e_Å": 0.0}, {"state": "the leaving gas", "is": "a molecule of GeH₃OF", "lengths_Å": {"Ge72–O76": 1.76}, "stiff_vibrations_per_cm": [2156, 2209, 3811], "bonded_neighbours_Å": {"Ge72": "H73 1.52, H74 1.52, F75 1.74, O76 1.76", "O76": "H78 0.96, Ge72 1.76"}, "hirshfeld_charges_e": {"Ge72": 0.51, "O76": -0.32}, "homo_lumo_gap_eV": {"r²SCAN+rVV10": 7.45, "HSE06-D3(BJ)": 8.2}}]}, "structures": {"about": "Positions in Å of the reacting groups and the atoms that hold them, with the vacuum along +z. The minima and saddles are r²SCAN+rVV10's. The slab is periodic in its plane, so two bonded atoms may be printed a cell apart.", "the path's start": "Si37 5.78 5.55 13.80; Si43 1.92 5.55 13.76; Si45 3.85 2.20 13.76; Si46 3.84 4.43 14.50; Ge72 3.80 4.43 16.89; H73 2.93 5.51 17.54; H74 3.57 3.08 17.56; F75 5.44 4.87 17.43; O76 7.58 6.72 17.23; H77 8.31 6.30 17.71; H78 6.83 6.11 17.36", "the saddle": "Si37 5.73 5.53 13.75; Si43 1.96 5.53 13.79; Si45 3.84 2.26 13.77; Si46 3.85 4.44 14.66; Ge72 2.69 4.37 17.57; H73 2.10 5.72 17.25; H74 2.22 3.02 17.08; F75 2.62 4.21 19.31; O76 4.61 4.57 17.61; H77 4.62 4.48 16.51; H78 5.09 3.85 18.06", "the path's end": "Si37 5.78 5.55 13.76; Si43 1.93 5.55 13.78; Si45 3.85 2.21 13.76; Si46 3.86 4.43 14.51; Ge72 2.32 4.56 18.31; H73 2.00 5.77 17.46; H74 2.06 3.17 17.72; F75 1.32 4.63 19.73; O76 3.99 4.76 18.84; H77 3.90 4.43 16.00; H78 4.29 4.04 19.41"}, "run_times": ["relaxations with the learned potential PET-MAD and D3(BJ) (75 atoms): 74 s on 8 vCPUs (AMD EPYC).", "search for the step's paths with the learned potential PET-MAD and D3(BJ) (78 atoms): 1,007 s on 16 vCPUs (AMD EPYC).", "starts for a second search with the learned potential PET-MAD and D3(BJ) (78 atoms): 176 s on 8 vCPUs (AMD EPYC).", "searches for saddles and their ends with a learned potential, and not DFT (78 atoms): 64 s on one shared H100.", "single points on a second search's paths with the learned potential PET-MAD and D3(BJ) (78 atoms): 128 s on 4 vCPUs (AMD EPYC).", "search for the lowest product with the learned potential PET-MAD and D3(BJ) (78 atoms): 132 s on 16 vCPUs (AMD EPYC).", "first guesses at the step's saddles with the learned potential PET-MAD and D3(BJ) (78 atoms): 211 s on 16 vCPUs (AMD EPYC).", "relaxations with a learned potential, and not DFT (72 atoms): 12 s on one shared H100.", "checks of the proposed structures with the learned potential PET-MAD and D3(BJ) (78 atoms): 22 s on 8 vCPUs (AMD EPYC).", "single points of a molecule or a capped cluster in HSE06-D3(BJ), ωB97M-V, r²SCAN+rVV10, in a triple-zeta basis, in PySCF, 7 runs (3 to 20 atoms): 12 to 158 s each on 8 vCPUs (AMD EPYC, Intel Xeon).", "CCSD(T) of a molecule or a capped cluster in a triple-zeta basis, with MP2 in a quadruple-zeta one, in PySCF, 4 runs (17 to 20 atoms): 347 to 685 s each on 16 vCPUs (AMD EPYC, Intel Xeon).", "CCSD(T) of a molecule or a capped cluster in a triple-zeta basis, with MP2 in a quadruple-zeta one, in PySCF, 3 runs (3 to 14 atoms): 6 to 50 s each on 8 vCPUs (AMD EPYC, Intel Xeon)."]}